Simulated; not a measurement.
{"property": "core-level binding energies and their shifts (XPS)", "surface": "bare W(110)", "species": "Si(OEt)4 (tetraethoxysilane), adsorbed whole. Its Si is bonded to 1 W of the surface; 2 of its O are each bonded to 1 W of the surface; 1 of its O is bonded to 2 W of the surface.", "structure_from": "r²SCAN+rVV10 in our DFT code relaxed it, after a search with a learned potential. It's the lowest structure found in which the adsorbate stays whole, but the search also met a lower product of a reaction. In that functional it lies at -2.68 eV from the clean slab and the free adsorbate.", "series": ["Core levels after adsorption of the compounds SiX4 on bare W(110), changing the ligands", "Core levels after adsorption of Si(OEt)4 on the close-packed faces of bare metals, changing the metal", "Core levels after adsorption of Si(OEt)4 on the metals, nitrides and oxides that meet in selective deposition, changing the surface"], "slab": "The slab was cut from the bulk crystal, with 4 atomic layers. The lowest 2 are held at the bulk's places. Here its cell has 64 W, Si, 8 C, 4 O and 20 H in all, on 1.13 nm², which makes 0.88 of the added species per nm².", "definition": "A binding energy is the energy that takes one electron out of that atom's core shell, with the other electrons relaxed and the nuclei held, as in the main line of an X-ray photoelectron spectrum (XPS). It counts from the Fermi level. For a shift from a gas, the clean face's work function is added. A shift is this line less the other, so that a positive one is a higher binding energy. Its initial-state part is the change in the depth of the shell's Kohn–Sham level without a hole, and its final-state part is the rest, which is negative where the hole is better screened. Satellites, multiplets and vibrations are left out.", "method": "Plane-wave PAW DFT in VASP 6.6.1, in r²SCAN, RPBE and PBEsol, all on that one structure, with a cutoff of 450 eV, real-space projectors, Gaussian smearing of 0.15 eV, a Γ-centred 3×3 mesh, and the Coulomb kernel cut off across the vacuum. The PAW files are W_sv_GW, Si_GW, C, O and H. Each energy is the difference of two self-consistent total energies, with and without the hole (ΔSCF). The hole is spherical and has no spin, and the rest of the core is frozen. The runs have no spin. The electron goes to the Fermi level. Our own classical correction, for a charge and its mirror image with the calculated dipole, takes out the repulsion of the hole's periodic images. Charges are Bader's, from critic2, and count the hole's own. They're only a rough guide to a shift, since a hole makes its atom's basin swell, and the border between two atoms of one element moves easily. So a species' gain of Bader electrons overstates what the hole draws from the slab, most of all where its atom is bonded to the surface. A bond here is a distance within about 0.4 Å of the sum of two covalent radii.", "scale": "The calculation gives only differences, so each functional is made to match one measured line of each element, which no shift depends on: Si 2p3/2 at 107.1 eV in SiH4 gas (our estimate from the 107.3 eV that Ozaki et al., 2016 give for Si 2p, which we take for the doublet's centre); O 1s at 539.9 eV in H2O gas (as given by Ozaki et al., 2016); C 1s at 290.84 eV in CH4 gas (as given by Wang and Chong, 2025); W 4f7/2 at 31.4 eV from the Fermi level in tungsten (as given by the X-Ray Data Booklet).", "known_errors": "Our lab check was on faces of metals, clean and with atoms or small molecules. r²SCAN missed 19 measured shifts of the substrate's own top atoms by 0.07 eV on average, or 20% of their mean size (RPBE by 0.06 eV and PBEsol by 0.06 eV), and by 0.1 at most, and had the right sign in 15 of the 15 of 0.2 eV or more. It missed 34 binding energies by 0.20 eV on average, or 0.05% (RPBE by 0.26 eV and PBEsol by 0.27 eV), and by 0.7 at most. In a change of those from one species or surface to another it missed by 0.29 eV, or 23% of the changes' mean size. That met our own marks. It had no case like this one, with such a species on this sort of substrate, so these values' errors may be larger. On the molecules by which we chose the PAW files, r²SCAN's shifts differed on average from those of all-electron PySCF, whose whole core relaxes, by 0.18 eV for Si (7%; 6 molecules; 0.11 eV in the final-state part alone), 0.03 eV for O (2%; 8 molecules; 0.05 eV in the final-state part alone), 0.05 eV for C (1%; 10 molecules; 0.03 eV in the final-state part alone) and 0.07 eV for W (1%; 4 molecules; 0.03 eV in the final-state part alone). In tests on Al, Cu or Ru, a line moved by 0.02 eV on average and 0.07 at most with the holes twice as far apart, at the same coverage (6 holes, in PBEsol); by 0.01 eV on average and 0.02 at most with a finer k-mesh (6 holes, in PBEsol); by 0.04 eV on average and 0.14 at most with a cutoff of 600 eV and exact projectors (6 holes, in r²SCAN). At the top of a tall species the holes' distance moved one by 0.11 eV. No thicker slab of a metal was tested. No shift of a surface species from a free molecule was checked against measurements, and such a one also has the error of the face's vacuum level. The lines are for this coverage, and include the field of the species in the other cells. In three PBEsol tests outside metals, a quarter of the coverage moved a line by 0.14 to 0.37 eV, or 14 to 27% of the species' change to the vacuum level. A line also depends on its structure: bonds 0.02 Å shorter moved one molecule's Hf 4f by 0.22 eV.", "doubts_on_the_structure": ["It counts as whole, but has 1 Si–O bond stretched by over 18%, and so has gone part of the way to a reaction."], "substrate": {"about": "Its own lines are of a hole in a supercell of 64 atoms of the bulk crystal, at the slab's calculated lattice. The scales' crystals have lattices of their own, so even a pure metal's line can differ a little from the one that sets its scale.", "binding_energy_eV": {"W 4f7/2": {"r²SCAN": 31.39, "RPBE": 31.39, "PBEsol": 31.39}}, "clean_face's_work_function_eV": {"r²SCAN": 4.92, "RPBE": 4.68, "PBEsol": 4.92}, "work_function_with_the_species_in_r²SCAN_eV": 3.32}, "lines": [{"line": "Si 2p3/2", "atom": "Si1", "which_is": "Si in Si(OEt)4, bonded to 4 O, and to W of the surface", "atoms_like_it_with_itself": 1, "bond_lengths_ang": {"O": [1.65, 1.72, 1.76, 1.99], "surface W": [2.57]}, "height_over_the_clean_face's_outermost_heavy_atom_ang": 2.2, "binding_energy_eV": {"r²SCAN": 101.67, "RPBE": 101.61, "PBEsol": 101.6}, "shifts": [{"from": "free Si(OEt)4's Si bonded to 4 O", "eV": {"r²SCAN": -0.92, "RPBE": -1.01, "PBEsol": -0.85}, "initial-state_part_in_r²SCAN_eV": 2.03, "final-state_part_in_r²SCAN_eV": -2.95}], "in_r²SCAN": {"bader_charge_without_and_with_the_hole_e": [2.2, 2.0], "species'_gain_of_bader_electrons_with_the_hole": 0.9, "correction_for_the_hole's_images_already_included_eV": -0.01}}, {"line": "O 1s", "atom": "O2", "which_is": "O in Si(OEt)4, bonded to C and Si, and to 2 W of the surface", "atoms_like_it_with_itself": 1, "bond_lengths_ang": {"C": [1.45], "Si": [1.99], "surface W": [2.24, 2.32]}, "height_over_the_clean_face's_outermost_heavy_atom_ang": 1.9, "binding_energy_eV": {"r²SCAN": 532.2, "RPBE": 532.19, "PBEsol": 532.37}, "shifts": [{"from": "free Si(OEt)4's O bonded to C and Si", "eV": {"r²SCAN": -0.44, "RPBE": -0.56, "PBEsol": -0.38}, "initial-state_part_in_r²SCAN_eV": 2.88, "final-state_part_in_r²SCAN_eV": -3.32}], "in_r²SCAN": {"bader_charge_without_and_with_the_hole_e": [-1.28, -0.81], "species'_gain_of_bader_electrons_with_the_hole": 0.6, "correction_for_the_hole's_images_already_included_eV": 0.0}}, {"line": "C 1s", "atom": "C3", "which_is": "C in Si(OEt)4, bonded to 2 H, O and C", "atoms_like_it_with_itself": 4, "bond_lengths_ang": {"H": [1.09, 1.1], "O": [1.45], "C": [1.51]}, "height_over_the_clean_face's_outermost_heavy_atom_ang": 3.3, "binding_energy_eV": {"r²SCAN": 286.55, "RPBE": 286.5, "PBEsol": 286.48}, "shifts": [{"from": "free Si(OEt)4's C bonded to 2 H, O and C", "eV": {"r²SCAN": -0.53, "RPBE": -0.7, "PBEsol": -0.59}, "initial-state_part_in_r²SCAN_eV": 1.68, "final-state_part_in_r²SCAN_eV": -2.21}], "in_r²SCAN": {"bader_charge_without_and_with_the_hole_e": [0.5, -0.63], "species'_gain_of_bader_electrons_with_the_hole": 0.55, "range_of_the_like_atoms'_initial-state_shifts_from_this_one_eV": [-0.14, 0.09], "correction_for_the_hole's_images_already_included_eV": -0.04}}, {"line": "O 1s", "atom": "O4", "which_is": "O in Si(OEt)4, bonded to C and Si, and to W of the surface", "atoms_like_it_with_itself": 2, "bond_lengths_ang": {"C": [1.44], "Si": [1.76], "surface W": [2.18]}, "height_over_the_clean_face's_outermost_heavy_atom_ang": 2.3, "binding_energy_eV": {"r²SCAN": 532.17, "RPBE": 532.15, "PBEsol": 532.3}, "shifts": [{"from": "free Si(OEt)4's O bonded to C and Si", "eV": {"r²SCAN": -0.48, "RPBE": -0.6, "PBEsol": -0.44}, "initial-state_part_in_r²SCAN_eV": 2.28, "final-state_part_in_r²SCAN_eV": -2.76}], "in_r²SCAN": {"bader_charge_without_and_with_the_hole_e": [-1.36, -0.83], "species'_gain_of_bader_electrons_with_the_hole": 0.58, "range_of_the_like_atoms'_initial-state_shifts_from_this_one_eV": [0.0, 0.21], "correction_for_the_hole's_images_already_included_eV": -0.02}}, {"line": "O 1s", "atom": "O5", "which_is": "O in Si(OEt)4, bonded to C and Si", "atoms_like_it_with_itself": 1, "bond_lengths_ang": {"C": [1.43], "Si": [1.65]}, "height_over_the_clean_face's_outermost_heavy_atom_ang": 3.8, "doubt": "With a hole in every cell the work function is under 2 eV, so the species probably draws too many electrons. In one such test, putting the holes twice as far apart cut those by 30%, and the line by 0.11 eV.", "binding_energy_eV": {"r²SCAN": 532.28, "RPBE": 532.23, "PBEsol": 532.35}, "shifts": [{"from": "free Si(OEt)4's O bonded to C and Si", "eV": {"r²SCAN": -0.37, "RPBE": -0.52, "PBEsol": -0.4}, "initial-state_part_in_r²SCAN_eV": 1.57, "final-state_part_in_r²SCAN_eV": -1.94}], "in_r²SCAN": {"bader_charge_without_and_with_the_hole_e": [-1.38, -0.8], "species'_gain_of_bader_electrons_with_the_hole": 0.63, "correction_for_the_hole's_images_already_included_eV": -0.08}}, {"line": "C 1s", "atom": "C6", "which_is": "C in Si(OEt)4, bonded to 3 H and C", "atoms_like_it_with_itself": 4, "bond_lengths_ang": {"H": [1.09, 1.09, 1.09], "C": [1.51]}, "height_over_the_clean_face's_outermost_heavy_atom_ang": 3.6, "binding_energy_eV": {"r²SCAN": 285.11, "RPBE": 285.13, "PBEsol": 285.05}, "shifts": [{"from": "free Si(OEt)4's C bonded to 3 H and C", "eV": {"r²SCAN": -0.4, "RPBE": -0.57, "PBEsol": -0.48}, "initial-state_part_in_r²SCAN_eV": 1.54, "final-state_part_in_r²SCAN_eV": -1.94}], "in_r²SCAN": {"bader_charge_without_and_with_the_hole_e": [0.04, -1.09], "species'_gain_of_bader_electrons_with_the_hole": 0.45, "range_of_the_like_atoms'_initial-state_shifts_from_this_one_eV": [-0.1, 0.18], "correction_for_the_hole's_images_already_included_eV": -0.07}}, {"line": "W 4f7/2", "atom": "W7", "which_is": "surface W bonded to 10 W, and to O and Si of the species", "atoms_like_it_with_itself": 1, "bond_lengths_ang": {"W": "2.72 to 3.24", "species O": [2.32], "species Si": [2.57]}, "height_over_the_clean_face's_outermost_heavy_atom_ang": 0.1, "binding_energy_eV": {"r²SCAN": 31.24, "RPBE": 31.27, "PBEsol": 31.27}, "shifts": [{"from": "the substrate's own line", "eV": {"r²SCAN": -0.15, "RPBE": -0.13, "PBEsol": -0.12}, "initial-state_part_in_r²SCAN_eV": -0.04, "final-state_part_in_r²SCAN_eV": -0.11}], "in_r²SCAN": {"bader_charge_without_and_with_the_hole_e": [0.14, -0.46], "correction_for_the_hole's_images_already_included_eV": 0.0}}, {"line": "W 4f7/2", "atom": "W8", "which_is": "surface W bonded to 10 W, and to O of the species", "atoms_like_it_with_itself": 3, "bond_lengths_ang": {"W": "2.71 to 3.24", "species O": [2.22]}, "height_over_the_clean_face's_outermost_heavy_atom_ang": 0.1, "binding_energy_eV": {"r²SCAN": 31.34, "RPBE": 31.35, "PBEsol": 31.36}, "shifts": [{"from": "the substrate's own line", "eV": {"r²SCAN": -0.05, "RPBE": -0.04, "PBEsol": -0.03}, "initial-state_part_in_r²SCAN_eV": 0.13, "final-state_part_in_r²SCAN_eV": -0.18}], "in_r²SCAN": {"bader_charge_without_and_with_the_hole_e": [0.26, -0.32], "range_of_the_like_atoms'_initial-state_shifts_from_this_one_eV": [0.0, 0.13], "correction_for_the_hole's_images_already_included_eV": 0.0}}], "agreement_of_the_functionals": {"shifts_whose_sign_they_agree_on": 7, "shifts_whose_sign_they_disagree_on": 0, "other_shifts_within_0.1_eV_of_zero_in_one_or_more": 1, "their_mean_span": "0.13 eV, or 31% of the shifts' mean size"}, "clean_face's_top_atoms'_binding_energies_in_r²SCAN_eV": ["W bonded to 10 W, 0.0 Å deep: 31.16", "W bonded to 14 W, 2.2 Å deep: 31.40"], "structure": {"about": "In Å, with z along the outward normal. The atoms with lines are numbered, and the rest of the species and the slab's nearest atoms follow.", "cell_ang": [[10.951, 0.0, 0.0], [-3.65, 10.325, 0.0], [0.0, 0.0, 23.0]], "atoms": ["Si1 0.00 0.00 0.00", "O2 -1.20 1.55 -0.36", "C3 -2.43 -0.96 1.06", "O4 1.13 -1.35 0.04", "O5 0.25 0.55 1.54", "C6 -2.86 -2.36 1.42", "W7 0.27 1.38 -2.15", "W8 -1.62 -1.25 -2.15", "C 2.01 2.04 2.29", "C 1.54 0.61 2.17", "H 1.30 2.65 2.85", "H 2.15 2.49 1.30", "H 2.98 2.07 2.80", "H 1.43 0.16 3.16", "H 2.27 0.02 1.60", "O -1.40 -0.99 0.04", "H -3.64 -2.31 2.18", "H -3.27 -2.88 0.55", "H -2.02 -2.94 1.80", "H -3.27 -0.37 0.66", "H -2.01 -0.44 1.92", "C -2.31 2.67 1.49", "C -1.18 2.71 0.50", "H -3.27 2.56 0.98", "H -2.17 1.83 2.18", "H -2.32 3.59 2.07", "H -1.32 3.61 -0.14", "H -0.20 2.77 0.97", "C 2.19 -3.22 1.15", "C 0.91 -2.46 0.93", "H 2.99 -2.56 1.49", "H 2.03 -4.00 1.90", "H 2.55 -3.72 0.24", "H 0.14 -3.11 0.49", "H 0.53 -2.05 1.87", "W 1.19 -1.22 -2.14", "W -2.50 1.43 -2.18", "W -0.64 4.00 -2.29", "W 2.08 -3.77 -2.27", "W -4.32 -1.19 -2.25", "W -2.49 -2.49 -4.41", "W -0.65 0.09 -4.36", "W 2.99 1.40 -2.23", "W -0.67 -3.80 -2.27", "W 1.17 2.69 -4.41", "W -3.41 -3.78 -2.25", "W -3.40 3.98 -2.26", "W 2.07 0.12 -4.39", "W -3.39 0.09 -4.39", "W 0.24 -2.47 -4.40", "W 2.08 3.97 -2.24", "W -1.56 2.67 -4.39", "W -6.13 -3.76 -2.25"]}, "run_times": ["the ground state of a slab in VASP, in PBEsol and then RPBE and then r²SCAN (97 atoms): 4,961 s on 16 vCPUs (Intel Xeon).", "a core hole of a slab in VASP, in PBEsol and then RPBE and then r²SCAN, 8 runs (97 atoms): 3,156 to 8,799 s each on 16 vCPUs (AMD EPYC, Intel Xeon)."]}